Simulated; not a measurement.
{"formula": "Ag2Ga12Te19", "space_group": "P1", "property": "Bader charges", "method": {"name": "r²SCAN+rVV10, with Bader's analysis of the density", "program": "our DFT code", "known_error": "In our tests on over 100 crystals, our DFT code's and VASP's mean charges of an element differed by 0.01 e in the median, and by about 0.3 e at most, in perchlorates, where our DFT code's match a calculation with all the electrons."}, "notes": ["Sites are numbered by element in the order of the structure's list, and are given only where an element's atoms differ by 0.05 e or more.", "A Bader charge is not an oxidation state: in a salt it's usually smaller, and in an alloy it also counts how the atoms share the space.", "Our own script averages the atoms' charges, and gives any maximum of the density on a bond between two like atoms of a non-metal or metalloid to those atoms.", "The values leave out spin–orbit coupling.", "The remaining notes are on the crystal's structure and ground state.", "r²SCAN+rVV10 puts Cu's and Ag's filled d levels too high, so such a compound's gap is typically 0.6 to 1.1 eV too narrow, and can close."], "values": {"mean_charges_e": {"Ag": 0.23, "Ga": 0.68, "Te": -0.45}, "charges_of_unlike_sites_e": {"Ga1": 0.68, "Ga2": 0.68, "Ga3": 0.69, "Ga4": 0.68, "Ga5": 0.68, "Ga6": 0.68, "Ga7": 0.68, "Ga8": 0.68, "Ga9": 0.69, "Ga10": 0.69, "Ga11": 0.69, "Ga12": 0.64, "Te1": -0.47, "Te2": -0.46, "Te3": -0.44, "Te4": -0.45, "Te5": -0.46, "Te6": -0.47, "Te7": -0.41, "Te8": -0.45, "Te9": -0.51, "Te10": -0.44, "Te11": -0.46, "Te12": -0.47, "Te13": -0.45, "Te14": -0.49, "Te15": -0.46, "Te16": -0.46, "Te17": -0.44, "Te18": -0.38, "Te19": -0.44}, "mean_basin_volumes_Å3": {"Ag": 25.2, "Ga": 17.7, "Te": 41.6}}, "structure": {"cell": {"a": 10.175, "b": 10.136, "c": 10.51, "alpha": 90.47, "beta": 90.48, "gamma": 90.57}, "sites": [["Ag", "1a", 0, 0, 0], ["Ag", "1a", 0.3955, 0.7309, 0.2697], ["Ga", "1a", 0.0212, 0.5284, 0.7409], ["Ga", "1a", 0.1264, 0.543, 0.1063], ["Ga", "1a", 0.2589, 0.8246, 0.8311], ["Ga", "1a", 0.3461, 0.4406, 0.8221], ["Ga", "1a", 0.4414, 0.3719, 0.1574], ["Ga", "1a", 0.4993, 0.007, 0.6025], ["Ga", "1a", 0.5052, 0.0454, 0.2504], ["Ga", "1a", 0.5395, 0.1324, 0.8933], ["Ga", "1a", 0.8158, 0.2633, 0.1617], ["Ga", "1a", 0.8347, 0.9393, 0.3351], ["Ga", "1a", 0.9252, 0.8657, 0.666], ["Ga", "1a", 0.9377, 0.5382, 0.4027], ["Te", "1a", 0.0149, 0.7783, 0.4361], ["Te", "1a", 0.1165, 0.0196, 0.749], ["Te", "1a", 0.1177, 0.3667, 0.9204], ["Te", "1a", 0.1898, 0.7891, 0.0682], ["Te", "1a", 0.256, 0.6255, 0.6667], ["Te", "1a", 0.2707, 0.4829, 0.3066], ["Te", "1a", 0.3378, 0.9615, 0.4193], ["Te", "1a", 0.3539, 0.1394, 0.0651], ["Te", "1a", 0.4824, 0.2664, 0.6856], ["Te", "1a", 0.5144, 0.8777, 0.8171], ["Te", "1a", 0.525, 0.5236, 0.9798], ["Te", "1a", 0.6173, 0.276, 0.321], ["Te", "1a", 0.6527, 0.8481, 0.1824], ["Te", "1a", 0.7571, 0.037, 0.5602], ["Te", "1a", 0.7862, 0.1791, 0.9305], ["Te", "1a", 0.8458, 0.69, 0.8209], ["Te", "1a", 0.868, 0.5244, 0.166], ["Te", "1a", 0.9398, 0.3631, 0.5654], ["Te", "1a", 1.0023, 0.1173, 0.2516]], "relaxed_in": "r²SCAN+rVV10", "starting_structure": "a calculated one from the Alexandria database"}, "ground_state": {"method": "r²SCAN+rVV10", "program": "our DFT code", "energy_above_hull_meV_per_atom": 62, "magnetic_order": "none"}, "notes_on_the_results": {"notes": ["The basins leave out 3% of the cell, where the density is under 0.001 electrons per bohr³."]}, "run_times": {"this_property": ["Our DFT code, r²SCAN+rVV10 single point with Bader charges (33 atoms, 36 k-points): 2.2 min on 16 vCPUs (Intel Xeon)."]}}